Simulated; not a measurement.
{"formula": "SrSO4", "space_group": "Pnma", "property": "the electronic and static permittivities, Born charges and optical vibrations at Γ", "method": {"name": "the dielectric response, starting from the crystal as relaxed in HSE06+D3", "program": "our DFT code", "run_in": "HSE06+D3", "as_run": ["Our DFT code calculated the response to a field and the vibrations at Γ by perturbation theory in HSE06+D3, for the relaxed crystal. The force constants come from a coarser k-mesh than usual, and are corrected by the change that r²SCAN shows between the two."], "by_quantity": ["birefringence: HSE06+D3, of the electrons alone, at long wavelengths; in size", "refractive index: HSE06+D3, of the electrons alone, at long wavelengths"], "in_general": "Perturbation theory gives the electronic permittivity and, except in most magnets, the Born charges. Where it can't take the ground state's functional, another stands in. Harmonic vibrations give the ions' part. Against measurements, r²SCAN's electronic permittivity was typically 5% off (HSE06's 2%), at worst 31% high or 66% low, and the top frequency 3%. Across 120 crystals, r²SCAN's static permittivity was typically 4% off below 20, and 21% above. Our DFT code gives the electrons' response and force constants. A repeat uses VASP. Our own scripts take slopes where runs give only forces or Berry phases, impose symmetry and sum rules, find the modes, and apply Gonze and Lee's formulas."}, "notes": ["Our DFT code calculated the response to a field and the vibrations at Γ by perturbation theory in HSE06+D3, for the relaxed crystal. The force constants come from a coarser k-mesh than usual, and are corrected by the change that r²SCAN shows between the two."], "caution": "Some of these results are doubtful; see the notes after them.", "structure": {"cell": {"a": 8.282, "b": 5.326, "c": 6.83}, "sites": [["Sr", "4c", 0.1834, 0.25, 0.1579], ["S", "4c", 0.0629, 0.25, 0.6841], ["O", "4c", 0.1959, 0.25, 0.5421], ["O", "4c", 0.4054, 0.25, 0.9106], ["O", "8d", 0.0777, 0.0251, 0.8105]], "relaxed_in": "HSE06+D3", "starting_structure": "a measured one from the Crystallography Open Database"}, "values": {"electronic_permittivity": 2.63, "static_permittivity": null, "refractive_index": 1.623, "birefringence": 0.011, "lowest_optical_vibration_at_Γ_in_cm⁻¹": -12, "highest_vibration_at_Γ_without_the_longitudinal_shift_in_cm⁻¹": 1282, "highest_vibration_at_Γ_with_the_longitudinal_shift_in_cm⁻¹": 1301}, "notes_on_the_results": {"notes": ["Electronic permittivity ε∞, with the ions held: 2.66 along a, 2.62 along b and 2.62 along c, with a mean of 2.63. Well below the gap and above the vibrations, the mean gives a refractive index of 1.623, and the birefringence is 0.011.", "Born charges in e, as means over directions: Sr +2.63 (principal values +2.44, +2.54 and +2.91), S +3.53, O1 −1.51 (principal values −2.19, −1.19 and −1.13), O2 −1.51 (principal values −2.45, −1.06 and −1.01), O3 −1.57 (principal values −2.26, −1.27 and −1.19).", "The static permittivity is too unsure to count as a result. It rests on a polar vibration so soft, at 43 cm⁻¹, that a small error in the forces would change it by more than a fifth. As calculated, the static permittivity would be 7.81 along a, 35.8 along b and 8.78 along c, with a mean of 17.5.", "Optical vibrations at Γ, without the longitudinal shift, run from 12i to 1282 cm⁻¹, and number 69. The lowest one's kinetic energy is 61% Sr and 39% O, and the highest one's 56% O and 44% S. With the field that a long polar wave brings, the highest frequency in any direction is 1301 cm⁻¹.", "By site, the lowest vibration's kinetic energy is 61% Sr, 18% O2 and 15% O3."], "on_the_method": {"caveats": ["The static permittivity is too unsure to count as a result. It rests on a polar vibration so soft, at 43 cm⁻¹, that a small error in the forces would change it by more than a fifth."]}}, "run_times": {"this_calculation": ["Our DFT code, HSE06+D3 DFPT Γ-point phonons with their ground state (24 atoms, 18 k-points): 32 min on 16 vCPUs (AMD EPYC).", "Our DFT code, r²SCAN DFPT Γ-point phonons with their ground state, 2 runs (24 atoms): 3.2 min (18 k-points) and 6.0 min (36 k-points) on 16 vCPUs (AMD EPYC).", "Our DFT code, HSE06 single point (24 atoms, 12 k-points): 49 s on 16 vCPUs (AMD EPYC).", "Our DFT code, HSE06 DFPT permittivity and Born charges with their ground state (24 atoms, 12 k-points): 7.1 min on 16 vCPUs (AMD EPYC).", "Together these used 13 vCPU-hours."]}}